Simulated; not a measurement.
{"formula": "Ca2ZrRuO6", "space_group": "P2_1/c", "property": "magnetic ground state among collinear orders", "method": {"name": "r²SCAN", "program": "dft", "known_error": "On oxides and halides that come out as metals without a U in our tests, it told rightly whether a magnet has a net moment or is an antiferromagnet in 25 of 44, and gave moments to 32 of 38 that have no magnetic order. Its competing phases and elements may have used one too. Put on one zero, their energies agreed within 0.13 meV per atom in nine of ten, but about one magnetic run in fifty ended in another state."}, "notes": ["The moments are spins alone, and a site's is that within a sphere whose radius is about 0.4 of its atom's shortest bond. That holds only a third to three quarters of a 4d or 5d ion's spin.", "A label such as O1 counts that element's sites, in the structure's order.", "Without a U, r²SCAN can turn an insulating oxide or halide with moments into a metal.", "r²SCAN can give a metal moments that are too large, or that the real one lacks, and can choose the wrong order."], "caution": "Some of these results are doubtful; see the notes after them.", "values": {"magnetic_order": "ferromagnetic", "kind_of_order_is_decided_in_this_method": true, "net_moment_μB_per_formula_unit": 2.0, "magnetisation_T": 0.19, "site_moments_μB": {"Ru": 1.16, "O1": 0.08, "O2": 0.08, "O3": 0.05}, "spin_polarisation_at_fermi_level_percent": -100, "whole_band_gap_of_the_insulating_spin_eV": 2.29, "list_of_orders": [{"order": "parallel spins", "energy_meV_per_magnetic_atom": 0}, {"order": "spins opposed in half of the Ru–Ru pairs at 5.49 Å, 1/4 at 5.52 Å and half at 5.65 Å", "energy_meV_per_magnetic_atom": 7.5}, {"order": "spins opposed in all of the Ru–Ru pairs at 5.49 Å, none at 5.52 Å and none at 5.65 Å", "energy_meV_per_magnetic_atom": 11.1}, {"order": "spins opposed in none of the Ru–Ru pairs at 5.49 Å, half at 5.52 Å and none at 5.65 Å", "energy_meV_per_magnetic_atom": 11.6}]}, "structure": {"cell": {"a": 5.487, "b": 5.652, "c": 9.482, "beta": 124.36}, "sites": [["Ca", "4e", 0.2682, 0.0554, 0.7527], ["Zr", "2a", 0, 0, 0], ["Ru", "2d", 0.5, 0, 0.5], ["O", "4e", 0.1595, 0.029, 0.2572], ["O", "4e", 0.2564, 0.6982, 0.0492], ["O", "4e", 0.3543, 0.2066, 0.0509]], "relaxed_in": "r²SCAN", "starting_structure": "a calculated one from the Alexandria database"}, "ground_state": {"method": "r²SCAN", "program": "dft", "energy_above_hull_meV_per_atom": 21}, "notes_on_the_results": {"notes": ["By their coarse meshes of k-points, the list's energies can be several meV off.", "The polarisation is averaged over about 0.1 eV, and is negative since it favours the minority spin.", "This is the lowest state found from ten collinear starts. The list's distances and energies, per Ru, are from rougher runs with fewer k-points, on the structure relaxed from parallel spins. With the two compared states relaxed and with the full k-points, the best other state of short period lies 10.1 meV per Ru higher. An order that turns over less often, as with two layers up and two down, lies closer to parallel spins, at +6.8 meV per Ru with the full k-points, but isn't counted as the best other state. The list leaves out further states, from +12.0 up.", "It is a half-metal, with its gap in the majority spin.", "The ground state leaves out spin–orbit coupling, which is strong on Ru, and can change or remove the moments, and with them the order and any gap."]}}